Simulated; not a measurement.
{"property": "XPS core-level shifts at a defect", "host": "4H-SiC", "formula": "SiC", "space_group": "P6_3mc", "defect": "Sc on a site of Si next to Si on a site of C", "symbol": "Sc_Si–Si_C(+1)", "charge": 1, "series": ["Core-level shifts of Sc in 4H-SiC", "Core-level shifts of the host's atoms around a guest on a site of Si next to Si on a site of C in 4H-SiC"], "method": "Every value is calculated by DFT, and not measured, in the plane-wave PAW program VASP 6.6.1. The cell has 160 sites, on a lattice from r²SCAN in our DFT code, with one mean-value k-point, a cutoff of 410 eV and the PAW files C, Sc_sv and Si_GW. The start is the lowest state of this charge in an earlier search of many sites, shapes and spins, in r²SCAN and HSE06. Its relaxation is in the meta-GGA r²SCAN, as a closed shell. That state's bonds, charges and core levels are used to choose at most three atoms, within 5.5 Å of the defect. On that structure, r²SCAN, the screened hybrid HSE06 and the GGA PBEsol give each one's binding energy as the difference of two total energies (ΔSCF), without and with a whole core hole. Its electron leaves the cell, the valence electrons relax, and the atoms and the other core electrons are held. The hole has no spin, and there is no spin–orbit coupling. Such an energy holds a constant of the PAW file, so only its shift is given, from a reference in the same supercell. Our own code aligns each cell with the perfect one by its far atoms' core levels, and takes out the potential of a charged defect's images, as Kumagai and Oba's point charges (Phys. Rev. B 89, 195205) in the crystal's calculated static permittivity. Bader charges are from critic2, with the smooth valence density summed in the whole density's basins, so they can differ from all-electron ones. The warm-ups start from neutral atoms' density, which in a charged cell draws a harmless warning from VASP's mixer (BRMIX).", "definitions": "A positive shift is to a higher binding energy. It's that between two peaks of one sample, with one Fermi level, in the limit of few defects. A defect that moves the Fermi level also moves all the peaks together, which isn't counted. A charged defect's own potential is counted, with no screening by free carriers or by a nearby defect of the other sign. The initial-state part is from the Kohn–Sham core level in the ground state, and the screening part is the rest, which is negative where the electrons screen the hole better than at the reference. The final state is the one that an SCF with a closed shell reached, and there are no satellites, widths or intensities. Few atoms lie beside a dilute defect, so a shift doesn't show that its peak could be seen. A small v is a vacancy.", "lab_check": "This method missed its lab check, whose mark was a mean miss of 25%. On 36 shifts of a host's atom with one or two known bonds changed, r²SCAN's mean miss was 0.63 eV, or 56% of the measured shifts' mean size (59% in HSE06 and 52% in PBEsol). Of the 34 that were measured at 0.3 eV or more, it gave 33 the right sign and 1 almost no shift, but it gave the smaller shift of Si–H in silicon the wrong sign. All are lines of O, C, Si, Ge or As, so no metal's line was checked, and none was measured at a lone defect in a bulk crystal. They are of the same bond at a surface, at an interface or in a film, where its strain, screening and charge differ. Our shift was too large in 13 of the 14 where our defect was charged (mostly O–H), and too small in 15 of the 22 where it was neutral. On 6 shifts between two forms of a guest, mostly in heavily doped or implanted samples, r²SCAN's mean miss was 2.55 eV (89%), with every sign right. Most of that miss is from two shifts in SiO₂ between forms of opposite charge, which it made about 2.5 times too large.", "known_error": "In our tests in r²SCAN, a cell about twice as large moved 35 shifts at 16 charged defects by a mean 0.02 eV (1.5% of their mean size) and at most 0.08, and 12 shifts at 6 neutral ones by a mean 0.04 eV (6%) and at most 0.15, at a deep defect in silicon. A cutoff of 600 eV with harder PAW files for the light elements moved 20 shifts by a mean 0.01 eV (0.7%). Like atoms' core levels in the perfect cells differ by up to 0.04 eV, and mostly by under 0.01, so a shift of under 0.1 eV means little. Searching 61 defects again, with three times the random moves, found a lower state at 7 of their 183 stable charges (4%).", "notes": ["In our tests on a few gas molecules, the frozen core of this PAW file for Si made Si 2p shifts about 10% larger than all-electron ΔSCF's in PySCF with bonds to F or Cl, and about 20% with bonds to O."], "lines": [{"line": "Sc 2p", "atom": "Sc1", "which": "the defect's own Sc", "neighbours_in_r²SCAN": "3 C at 2.13 to 2.17 Å and 1 Si at 2.58 Å", "against": "the line of Sc_Si(-1) in the same crystal", "shift_eV": {"r²SCAN": 1.58, "HSE06": 1.61, "PBEsol": 1.48}, "agreement_between_methods": "The three methods agree on the sign. They span 0.13 eV, or 8% of their mean size.", "parts_in_r²SCAN_eV": {"initial_state": 1.81, "screening": -0.23}, "alignment_and_images_included_in_r²SCAN_eV": 0.74, "reference_sites_in_r²SCAN": [{"neighbours": "4 C at 2.11 to 2.14 Å", "Bader_charge_e": 1.7}]}, {"line": "Si 2p", "atom": "Si2", "which": "part of the defect itself, on no site of Si's own or sharing one", "neighbours_in_r²SCAN": "2 C at 2.02 to 2.46 Å, 3 Si at 2.10 to 2.22 Å and 1 Sc at 2.58 Å", "against": "the mean line of Si's sites in the perfect crystal", "shift_eV": {"r²SCAN": -0.45, "HSE06": -0.31, "PBEsol": -0.35}, "agreement_between_methods": "The three methods agree on the sign. They span 0.14 eV, or 38% of their mean size.", "parts_in_r²SCAN_eV": {"initial_state": 0.1, "screening": -0.55}, "alignment_and_images_included_in_r²SCAN_eV": 0.4, "reference_sites_in_r²SCAN": [{"share": 0.5, "neighbours": "4 C at 1.88 to 1.89 Å", "Bader_charge_e": 2.74, "shift_from_the_mean_eV": -0.02}, {"share": 0.5, "neighbours": "4 C at 1.89 to 1.90 Å", "Bader_charge_e": 2.73, "shift_from_the_mean_eV": 0.02}]}, {"line": "C 1s", "atom": "C6", "which": "the C whose bonds the defect changes most, or one of several such, which is on or near a site of its own, 2.1 Å from the nearest part of the defect", "neighbours_in_r²SCAN": "3 Si at 1.83 to 1.84 Å and 1 Sc at 2.14 Å", "against": "the line of C on the same kind of site in the perfect crystal", "shift_eV": {"r²SCAN": -0.55, "HSE06": -0.56, "PBEsol": -0.49}, "shift_from_the_mean_line_of_all_its_sites_eV": {"r²SCAN": -0.58, "HSE06": -0.58, "PBEsol": -0.52}, "agreement_between_methods": "The three methods agree on the sign. They span 0.07 eV, or 13% of their mean size.", "parts_in_r²SCAN_eV": {"initial_state": -0.44, "screening": -0.11}, "alignment_and_images_included_in_r²SCAN_eV": 0.39, "reference_sites_in_r²SCAN": [{"is_this_atom's": true, "share": 0.5, "neighbours": "4 Si at 1.88 to 1.90 Å", "Bader_charge_e": -2.73, "shift_from_the_mean_eV": -0.03}, {"share": 0.5, "neighbours": "4 Si at 1.89 Å", "Bader_charge_e": -2.73, "shift_from_the_mean_eV": 0.03}]}], "structure_in_r²SCAN": {"shape": "One Sc lies 0.30 Å from a 4-fold site of Si, with 3 C at 2.13 to 2.17 Å and 1 Si at 2.58 Å. One Si lies 0.99 Å from a 4-fold site of C, with 2 C at 2.02 to 2.46 Å, 3 Si at 2.10 to 2.22 Å and 1 Sc at 2.58 Å. Those two atoms are 2.58 Å apart. The site of Si that holds Sc is of kind 1 of 2, which has 4 C at 1.88 to 1.89 Å in the perfect crystal. The site of C that holds Si is of kind 1 of 2, which has 4 Si at 1.88 to 1.90 Å in the perfect crystal.", "largest_force_eV_per_Å": 0.02, "triplet_above_the_closed_shell_at_this_structure_and_k_point_eV": 1.73, "nearest_and_most_shifted_atoms": {"columns": "atom, x, y and z (Å from the defect's middle), and initial-state shift (eV; C 1s, Sc 2p and Si 2p) from its own site in the perfect crystal, or for one of the defect's own atoms from its reference", "rows": ["Sc1 -0.066 1.249 0.322 +1.81", "Si2 0.067 -1.249 -0.322 +0.10", "C3 1.354 -2.804 -0.165 +1.97", "Si4 1.868 -1.067 0.747 +0.55", "C5 1.625 2.438 -0.186 -0.43", "C6 -1.754 2.469 -0.188 -0.44", "Si7 -1.871 -1.257 0.662 +0.38", "C8 -0.061 1.460 2.485 -0.37", "Si9 -0.057 -0.321 -2.330 +0.42", "C10 -1.656 -2.993 -0.136 +0.98", "Si11 -0.115 -3.867 0.526 +0.79", "Si12 1.484 -2.934 -2.101 +0.65", "C13 1.543 -1.179 -2.766 +0.51", "C14 -0.065 1.514 -2.636 +0.86", "C15 -1.655 -1.194 -2.746 +0.50", "Si16 -1.636 -2.962 -2.067 +0.56", "C17 1.545 -1.170 2.528 +0.58", "C18 -3.204 -0.263 -0.138 +0.65", "Si19 3.025 -3.794 0.513 +1.00"]}, "references": {"Sc_Si(-1)": "One Sc lies on a 4-fold site of Si, with 4 C at 2.11 to 2.14 Å. The site of Si that holds Sc is of kind 1 of 2, which has 4 C at 1.88 to 1.89 Å in the perfect crystal."}, "primitive_cell_Å": ["3.0779 0.0000 0.0000", "-1.5390 2.6655 0.0000", "0.0000 0.0000 10.0772"], "supercell_matrix": [[0, 4, 0], [2, -1, -1], [-5, -2, 0]], "nearest_image_Å": 12.3}, "run_times": ["r²SCAN relaxation in VASP, with core levels and a triplet's single point, 2 runs (160 atoms): 391 to 446 s each on 16 vCPUs (AMD EPYC, Intel Xeon).", "r²SCAN relaxation of the perfect cell in VASP, with core levels and Bader charges (160 atoms): 369 s on 16 vCPUs (AMD EPYC).", "r²SCAN single point in VASP, and its Bader charges in critic2, 3 runs (160 atoms): 177 to 329 s each on 16 vCPUs (AMD EPYC, Intel Xeon).", "r²SCAN single points without a core hole and with each, in VASP, from a semilocal warm-up, 4 runs (160 atoms): 379 to 1,513 s each on 16 vCPUs (AMD EPYC).", "HSE06 single point without a core hole, in VASP, from a semilocal warm-up, 3 runs (160 atoms): 411 to 651 s each on 16 vCPUs (AMD EPYC).", "HSE06 single point with a core hole, in VASP, from a semilocal warm-up, 8 runs (160 atoms): 397 to 928 s each on 16 vCPUs (AMD EPYC).", "PBEsol single points without a core hole and with each, in VASP, from a semilocal warm-up, 4 runs (160 atoms): 191 to 341 s each on 16 vCPUs (AMD EPYC).", "PBEsol single point without a core hole, in VASP, from a semilocal warm-up (160 atoms): 72 s on 16 vCPUs (AMD EPYC)."]}